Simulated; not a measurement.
{"material": "amorphous ZrO₂", "defect": "Se in place of O", "method": "These results are calculated by density functional theory, in the hybrid HSE06 unless a key names another functional. The film is modelled by 6 periodic cells, with no surface, which were chosen from 12 for a low energy and a wide gap. First the learned potential PET-MAD-S 1.6 quenched them from the melt at about 70 K/ps, with springs to keep hot anions from pairing. r²SCAN then aged each by keeping whichever of over 100 local disturbances lowered it, and r²SCAN+rVV10 relaxed it to zero stress. Plain r²SCAN then relaxed its atoms once more. Each site is a random O atom of a cell. The film only relaxes about the defect, and isn't melted or annealed with it, so an impurity that was there during growth may be bonded otherwise. Our plane-wave PAW DFT code relaxed each charge at fixed volume and spin, first in r²SCAN (500 eV) from distorted starts and from the neighbouring charges' structures, and then in HSE06 (450 eV) from the best of those, at Γ. Spin–orbit coupling and zero-point motion are left out. Charged cells have Kumagai and Oba's correction, and vertical levels that of Gake et al., both in our own code, with the film's dielectric constants from perturbation theory in r²SCAN, at Γ in one to three of its cells.", "known_error": "In our tests, mostly on vacancies, H and main-group guests in oxides and nitrides, a site's thermodynamic level in HSE06 moved by 0.05 eV in VASP at the same structures (root mean square), by 0.2 in a cell four times as large, and by 0.2 with 60% more starts, which moved a mean of six sites by 0.1. Most hardly moved, and a few by 1 eV or more. Those starts moved HSE06's vertical levels by 0.4 eV, and formation energies in both HSE06 and r²SCAN by 0.2, apart from two sites in Si₃N₄. Where we compared them, HSE06's gaps of such cells lay from about 1.5 eV under measured ones (SiO₂ and AlN) to about 1 over (Nb₂O₅), so whether a level near an edge is in a real film's gap isn't settled.", "check_against_measurements": "In HSE06, eleven vertical levels in amorphous oxides were 0.9 eV from measured absorption, photoemission and detrapping energies (root mean square), which misses our bar of 0.6, though an absorption also has the attraction that these leave out. The error in a change was 1.2 eV, against 2.1 for predicting none. HSE06's thermodynamic levels in two silicate glasses failed against redox potentials in melts: under 80% of pairs were in order, and changes were worse than predicting none. A melt compensates each charge and these cells don't, and the errors follow the defect's charge, by about 1 eV for each unit.", "definitions": "A level is the Fermi level at which two relaxed charges are equal in energy, whatever barrier lies between them. A vertical level keeps the atoms of its first charge, and has no attraction between electron and hole. Each method's edges are its own highest filled and lowest empty levels of the same cell with nothing added. They can be tail states, and they and the film's own traps can lie on the miscoordinated atoms that a fast quench leaves. U is the level at which a charge gains an electron less that at which it loses one. It is given only at sites where every carrier is on or beside the defect, so its mean needn't be the difference of the mean levels. A carrier counts as spread if under about half of it lies in a sphere of 15 atoms' volume. So small a cell can't hold a shallow, hydrogen-like state. A state with no unpaired electron is spin-restricted. Each method has its own state of each charge, which is the lowest that it found, except that one with a spread carrier has to be 0.7 eV lower to count, and one with a carrier trapped elsewhere 0.5 eV. Charges that weren't tried can be lower, as the film itself can trap further carriers. A bond is any contact within 0.45 Å of the covalent radii's sum that no third atom bridges at over 80°. Formation energies have the Fermi level at the method's own valence edge, and exchange atoms with trigonal Se and O₂ molecules. They leave out what the glass itself gained, where undoing the defect shows a gain. An atom's spin or share is that in its Voronoi cell.", "charges_tried": ["+2", "+1", "0", "−1"], "site": "2 of 6", "place_angstrom": [6.6, 6.89, 9.81], "bonds_of_the_O_that_was_there_in_r2scan": "Zr at 2.03, Zr at 2.19, Zr at 2.26, Zr at 2.45 Å", "the_host_cells_atoms_by_number_of_bonds_in_r2scan": {"O": {"2": 3, "3": 43, "4": 26}, "Zr": {"5": 1, "6": 15, "7": 16, "8": 4}}, "structure_before_relaxing_made_from_the_r2scan_host": {"lattice_angstrom": [[10.861, 0.151, -0.11], [0.15, 10.76, 0.045], [-0.113, 0.045, 11.464]], "positions_angstrom": {"O1": [0.73, 4.31, 7.29], "O2": [6.19, 6.11, 2.67], "O3": [8.78, 1.59, 7.95], "O4": [4.35, 8.71, 2.46], "O5": [4.2, 3.57, 3.59], "O6": [9.13, 3.8, 9.23], "O7": [7.6, 9.47, 9.8], "O8": [1.07, 7.69, 3.89], "O9": [5.86, 8.81, 6.15], "O10": [7.68, 1.45, 10.52], "O11": [7.83, 4.8, 4.19], "O12": [6.76, 4.52, 10.33], "O13": [4.13, 9.44, 11.27], "O14": [4.54, 1.29, 11.32], "O15": [1.92, 7.58, 10.97], "O16": [0.41, 2.26, 9.18], "O17": [2.06, 2.89, 0.31], "O18": [6.11, 3.83, 1.19], "O19": [1.89, 5.22, 5.14], "O20": [6.24, 3.5, 5.52], "O21": [0.19, 0.56, 0.43], "O22": [4.6, 7.07, 7.99], "O23": [7.41, 7.14, 4.8], "O24": [0.77, 10.2, 3.79], "O25": [3.66, 10.44, 4.67], "O26": [0.07, 10.2, 6.84], "O27": [3.08, 10.4, 7.68], "O28": [3.69, 4.33, 6.91], "O29": [3.76, 1.9, 5.94], "O30": [10.2, -0.07, 9.42], "O31": [2.92, 2.02, 8.66], "O32": [1.68, 2.32, 4.25], "O33": [0.8, 1.76, 6.66], "O34": [5.22, 6.02, 5.3], "O35": [10.17, 5.62, 4.28], "O36": [10.24, 1.79, 2.98], "O37": [8.07, 9.63, 7.39], "O38": [2.84, 6.3, 2.16], "O39": [9.06, 10.29, 1.9], "O40": [8.75, 6.04, 10.92], "O41": [6.71, 9.46, 3.83], "O42": [2.85, 5.44, 9.22], "O43": [2.15, 10.86, 10.16], "O44": [7.63, 2.49, 3.04], "O45": [9.8, 7.99, 6.16], "O46": [0.65, 5.04, 10.47], "O47": [8.58, 4.92, 1.79], "O48": [0.96, 8.74, 9.03], "O49": [7.55, 6.92, 7.42], "O50": [1.6, 6.89, 7.17], "O51": [6.26, 4.65, 7.89], "O52": [5.37, 1.07, 2.92], "O53": [9.03, 4.99, 6.86], "O54": [10.57, 6.73, 1.85], "O55": [10.1, 6.87, 8.51], "O56": [10.09, 3.06, 0.39], "O57": [6.09, 0.96, 6.67], "O58": [9.24, 8.35, 3.64], "O59": [0.41, 4.04, 2.4], "O60": [6.71, 10.44, 1.16], "O61": [7.72, 7.58, 1.28], "O62": [10.16, 8.82, 0.2], "O63": [8.83, 10.87, 4.72], "O64": [4.8, 6.33, 11.43], "O65": [9.67, 2.81, 5.3], "O66": [4.3, 3.73, 10.22], "O67": [3.55, 7.81, 4.91], "O68": [1.77, 8.99, 1.58], "O69": [2.76, 0.76, 2.15], "O70": [5.67, 1.89, 8.96], "O71": [5.43, 10.08, 8.53], "Zr72": [6.92, 5.76, 0.53], "Zr73": [5.48, 7.71, 4.08], "Zr74": [2.1, 3.29, 6.04], "Zr75": [3.45, 6.35, 6.39], "Zr76": [9.7, 1.86, 10.3], "Zr77": [2.2, 3.52, 9.95], "Zr78": [5.98, 2.73, 10.94], "Zr79": [10.01, 8.99, 7.95], "Zr80": [4.66, 10.47, 6.44], "Zr81": [8.51, 6.56, 3.11], "Zr82": [-0.11, 6.03, 6.3], "Zr83": [7.44, 0.43, 2.96], "Zr84": [0.94, 1.93, 1.68], "Zr85": [8.24, 5.58, 8.99], "Zr86": [4.92, 5.52, 9.45], "Zr87": [8.14, 9.26, 0.3], "Zr88": [8.09, 9.03, 5.37], "Zr89": [9.41, 3.56, 3.41], "Zr90": [4.7, 10.61, 1.38], "Zr91": [6.38, 8.25, 8.31], "Zr92": [7.22, 0.53, 8.55], "Zr93": [1.25, 6.65, 9.27], "Zr94": [5.25, 2.88, 7.09], "Zr95": [7.05, 5.39, 6.02], "Zr96": [2.51, 9.1, 3.61], "Zr97": [10.63, 8.91, 2.32], "Zr98": [10.33, 5.08, 0.46], "Zr99": [10.6, 0.93, 4.9], "Zr100": [3.9, 0.38, 9.58], "Zr101": [9.94, 3.18, 7.4], "Zr102": [0.9, 9.53, 11.03], "Zr103": [3.56, 7.54, 0.77], "Zr104": [1.12, 0.43, 8.23], "Zr105": [6.09, 3.96, 3.24], "Zr106": [1.28, 5.77, 3.23], "Zr107": [3.61, 1.68, 3.81], "Se108": [6.6, 6.89, 9.81]}}, "gap_in_hse06_ev": 5.35, "gap_in_r2scan_ev": 4.2, "levels": [{"charges": "+2/+1", "above_valence_edge_in_hse06_ev": 2.85, "below_conduction_edge_in_hse06_ev": 2.5, "above_valence_edge_in_r2scan_ev": 1.93}, {"charges": "+1/0", "above_valence_edge_in_hse06_ev": 2.29, "below_conduction_edge_in_hse06_ev": 3.06, "above_valence_edge_in_r2scan_ev": 1.53}, {"charges": "0/−1", "above_valence_edge_in_hse06_ev": 4.35, "below_conduction_edge_in_hse06_ev": 1.0, "above_valence_edge_in_r2scan_ev": 3.92, "notes_on_hse06": ["Here a carrier lies mainly on the film's atoms beyond the defect's first neighbours at charge −1, in a trap that the film has anyway or that the defect made."]}, {"charges": "+2/0", "above_valence_edge_in_hse06_ev": 2.57, "below_conduction_edge_in_hse06_ev": 2.78, "above_valence_edge_in_r2scan_ev": 1.73}], "vertical_levels": [{"from_charge": "+2", "to_charge": "+1", "above_valence_edge_in_hse06_ev": 5.04, "below_conduction_edge_in_hse06_ev": 0.31}, {"from_charge": "+1", "to_charge": "+2", "above_valence_edge_in_hse06_ev": 0.8, "below_conduction_edge_in_hse06_ev": 4.55}, {"from_charge": "+1", "to_charge": "0", "above_valence_edge_in_hse06_ev": 3.68, "below_conduction_edge_in_hse06_ev": 1.67}, {"from_charge": "0", "to_charge": "+1", "above_valence_edge_in_hse06_ev": 1.07, "below_conduction_edge_in_hse06_ev": 4.28}], "u_by_charge_in_hse06_ev": {"+1": -0.56}, "states_in_hse06": [{"charge": "+2", "unpaired_electrons": 0, "carriers": "on or beside the defect", "lowest_of_the_charges_tried_at_fermi_levels": "below 2.57 eV", "formation_energy_in_r2scan_ev": 1.11, "correction_included_in_hse06_ev": 0.65, "bonds_of_the_added_Se": "O at 1.95, O at 2.27, Zr at 2.68, Zr at 2.71, Zr at 2.79 Å", "new_bonds_between_anions": ["O64–Se108 at 1.95 Å"], "unpaired_electrons_tried_in_either_method": [0, 2], "starts": {"HSE06": 1, "r²SCAN": 11}, "largest_force_ev_per_angstrom": 0.052, "relaxed_positions_of_atoms_that_moved_over_0.15_angstrom": {"O7": [7.86, 9.19, 9.72], "O9": [5.44, 8.88, 6.1], "O12": [6.68, 4.82, 10.29], "O13": [3.82, 9.63, 11.32], "O14": [4.68, 1.31, 11.24], "O18": [6.26, 3.87, 1.17], "O23": [7.46, 7.24, 4.98], "O26": [-0.28, 10.14, 6.85], "O30": [10.05, -0.1, 9.46], "O31": [3.11, 2.11, 8.73], "O37": [7.85, 9.61, 7.27], "O41": [6.83, 9.47, 3.96], "O43": [1.97, 10.92, 10.03], "O45": [9.71, 7.86, 6.42], "O48": [0.78, 8.73, 8.99], "O49": [7.37, 6.82, 7.79], "O51": [6.09, 4.65, 7.86], "O55": [10.03, 6.86, 8.75], "O58": [9.45, 8.3, 3.79], "O61": [7.97, 7.58, 1.52], "O64": [4.91, 6.63, 11.29], "O67": [3.54, 7.74, 4.76], "O70": [5.88, 2.16, 8.89], "Zr72": [7.09, 5.75, 0.7], "Zr79": [9.67, 8.89, 8.26], "Zr80": [4.46, 10.65, 6.45], "Zr81": [8.56, 6.56, 3.27], "Zr85": [8.38, 5.52, 9.08], "Zr88": [8.42, 9.13, 5.33], "Zr91": [6.12, 8.34, 7.88], "Zr100": [3.73, 0.36, 9.62], "Zr103": [3.44, 7.65, 0.82], "Zr104": [0.86, 0.24, 8.13], "Se108": [6.17, 7.91, 10.53]}}, {"charge": "+1", "unpaired_electrons": 1, "carriers": "on or beside the defect", "formation_energy_in_r2scan_ev": 3.04, "correction_included_in_hse06_ev": 0.26, "bonds_of_the_added_Se": "Zr at 2.74, Zr at 2.78, Zr at 2.82 Å", "atoms_with_most_spin": [{"atom": "Se108", "spin": 0.43}, {"atom": "O64", "spin": 0.42, "from_the_added_atom_angstrom": 2.3, "bonds": "Zr at 2.11, Zr at 2.21, Zr at 2.27 Å"}], "unpaired_electrons_tried_in_either_method": [1], "starts": {"HSE06": 1, "r²SCAN": 12}, "largest_force_ev_per_angstrom": 0.02, "relaxed_positions_of_atoms_that_moved_over_0.15_angstrom": {"O7": [8.11, 9.51, 9.69], "O9": [5.45, 8.82, 6.13], "O12": [6.71, 4.79, 10.29], "O13": [3.58, 9.68, 11.39], "O14": [4.69, 1.29, 11.29], "O18": [6.26, 3.82, 1.18], "O23": [7.45, 7.19, 5.01], "O26": [-0.23, 10.18, 6.91], "O31": [3.06, 2.16, 8.58], "O37": [7.83, 9.56, 7.28], "O41": [6.81, 9.43, 3.96], "O43": [2.06, 11.09, 10.03], "O45": [9.74, 7.89, 6.44], "O49": [7.29, 6.74, 7.89], "O51": [6.03, 4.56, 7.89], "O55": [10.03, 6.96, 8.79], "O58": [9.41, 8.28, 3.76], "O61": [7.98, 7.56, 1.5], "O64": [4.73, 6.13, 11.54], "O67": [3.53, 7.71, 4.78], "Zr72": [7.0, 5.76, 0.7], "Zr79": [9.76, 9.03, 8.3], "Zr80": [4.48, 10.6, 6.41], "Zr81": [8.53, 6.55, 3.27], "Zr85": [8.45, 5.56, 9.11], "Zr88": [8.4, 9.06, 5.35], "Zr91": [6.1, 8.31, 7.95], "Zr95": [6.99, 5.31, 6.14], "Zr100": [3.83, 0.52, 9.57], "Zr102": [1.1, 9.62, 11.06], "Zr104": [0.96, 0.34, 8.16], "Se108": [5.9, 7.93, 10.66]}}, {"charge": "0", "unpaired_electrons": 0, "lowest_of_the_charges_tried_at_fermi_levels": "above 2.57 eV and below 4.35 eV", "formation_energy_in_r2scan_ev": 4.56, "bonds_of_the_added_Se": "Zr at 2.69, Zr at 2.73, Zr at 2.75, Zr at 2.93, Zr at 2.96 Å", "unpaired_electrons_tried_in_either_method": [0], "starts": {"HSE06": 2, "r²SCAN": 9}, "largest_force_ev_per_angstrom": 0.034, "relaxed_positions_of_atoms_that_moved_over_0.15_angstrom": {"O7": [8.24, 9.66, 9.68], "O9": [5.46, 8.81, 6.14], "O12": [6.68, 4.77, 10.31], "O13": [3.57, 9.62, 11.42], "O14": [4.7, 1.26, 11.29], "O18": [6.26, 3.79, 1.19], "O23": [7.44, 7.18, 4.99], "O26": [-0.16, 10.21, 6.94], "O30": [10.37, 0.04, 9.46], "O31": [3.01, 2.14, 8.53], "O32": [1.74, 2.44, 4.16], "O37": [7.84, 9.56, 7.29], "O41": [6.79, 9.43, 3.96], "O43": [2.13, 11.1, 10.07], "O45": [9.76, 7.92, 6.43], "O49": [7.31, 6.77, 7.84], "O51": [6.06, 4.57, 7.89], "O55": [10.01, 6.99, 8.81], "O58": [9.39, 8.28, 3.76], "O61": [7.96, 7.56, 1.49], "O62": [10.3, 8.88, 0.18], "O64": [4.59, 5.91, 11.62], "Zr72": [6.9, 5.79, 0.69], "Zr79": [9.81, 9.08, 8.3], "Zr80": [4.52, 10.6, 6.39], "Zr85": [8.42, 5.58, 9.1], "Zr86": [4.8, 5.52, 9.54], "Zr88": [8.37, 9.04, 5.36], "Zr91": [6.08, 8.29, 7.98], "Zr100": [3.88, 0.55, 9.53], "Zr102": [1.17, 9.62, 11.09], "Se108": [5.98, 7.96, 10.64]}}, {"charge": "−1", "unpaired_electrons": 1, "carriers": "some trapped elsewhere in the film", "lowest_of_the_charges_tried_at_fermi_levels": "above 4.35 eV", "formation_energy_in_r2scan_ev": 8.48, "correction_included_in_hse06_ev": -0.11, "bonds_of_the_added_Se": "Zr at 2.70, Zr at 2.73, Zr at 2.75, Zr at 3.00, Zr at 3.00 Å", "atoms_with_most_spin": [{"atom": "Zr100", "spin": 0.3, "from_the_added_atom_angstrom": 4.3, "bonds": "O at 2.02, O at 2.09, O at 2.09, O at 2.16, O at 2.23, O at 2.26 Å"}, {"atom": "Zr80", "spin": 0.25, "from_the_added_atom_angstrom": 5.2, "bonds": "O at 2.01, O at 2.06, O at 2.07, O at 2.10, O at 2.18, O at 2.36 Å"}], "other_minima": [{"uncorrected_energy_over_this_in_hse06_ev": 0.51, "unpaired_electrons": 1, "carriers": "on or beside the defect"}], "unpaired_electrons_tried_in_either_method": [1], "starts": {"HSE06": 2, "r²SCAN": 10}, "largest_force_ev_per_angstrom": 0.025, "relaxed_positions_of_atoms_that_moved_over_0.15_angstrom": {"O5": [4.3, 3.53, 3.45], "O7": [8.26, 9.68, 9.67], "O9": [5.48, 8.81, 6.12], "O12": [6.63, 4.76, 10.29], "O13": [3.46, 9.52, 11.53], "O14": [4.71, 1.2, 11.18], "O22": [4.48, 6.97, 7.99], "O23": [7.46, 7.2, 4.94], "O26": [-0.17, 10.18, 6.93], "O30": [10.4, 0.02, 9.47], "O31": [2.82, 2.31, 8.29], "O37": [7.88, 9.56, 7.29], "O41": [6.8, 9.46, 3.96], "O43": [2.22, 11.12, 10.02], "O45": [9.78, 7.91, 6.41], "O49": [7.34, 6.84, 7.77], "O55": [9.99, 7.0, 8.8], "O58": [9.4, 8.29, 3.74], "O61": [7.97, 7.56, 1.46], "O62": [10.31, 8.88, 0.17], "O64": [4.56, 5.9, 11.55], "O66": [4.24, 3.6, 10.09], "O69": [2.76, 0.88, 2.04], "O70": [5.77, 2.0, 8.88], "Zr77": [2.03, 3.55, 9.89], "Zr79": [9.81, 9.07, 8.3], "Zr80": [4.6, 10.69, 6.41], "Zr86": [4.76, 5.47, 9.51], "Zr88": [8.39, 9.06, 5.35], "Zr91": [6.05, 8.3, 7.96], "Zr100": [3.9, 0.78, 9.22], "Zr102": [1.24, 9.64, 11.08], "Se108": [5.97, 7.97, 10.63]}}]}